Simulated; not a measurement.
{"formula": "GaBr2", "space_group": "R3c", "property": "refractive index and optical absorption", "method": {"name": "r²SCAN+rVV10 by independent particles, moved to HSE06's gap, without excitons, local fields, phonons or spin–orbit coupling", "program": "dft", "known_error": "In our tests on 54 crystals with direct gaps over 1.2 eV, it missed the refractive index measured below the gap by 3% on average, while Abbe numbers were about a quarter too high, and absorption near the edge was often only half the measured."}, "notes": ["The onsets rest on HSE06's gap, which is too narrow in such halides, and leave out excitons, which lower a real edge and so take back part of that error. In our tests on five, that gap lay from 1.5 eV under the measured edge of absorption to 0.3 above it.", "Coordinates of k are in the reciprocal axes of the conventional cell.", "The remaining notes are on the crystal's structure and ground state.", "A real form can lie above another if it is made at high pressure or temperature. DFT can also misrank two forms, as r²SCAN puts rutile above anatase, and hcp Co above bcc.", "The gap of a halide in r²SCAN+rVV10 is typically 25 to 35% too narrow, by our tests."], "caution": "The crystal's structure or ground state is in some doubt; see the notes after the results.", "values": {"refractive_index_at_long_wavelengths": 2.02, "electronic_permittivity": 4.09, "refractive_index_at_589_nm": 2.1, "birefringence_at_long_wavelengths": 0.001, "birefringence_at_589_nm": 0.002, "abbe_number": 19, "onset_of_direct_absorption_at_1_per_μm_eV": 4.32, "onset_above_band_gap_eV": 0.19, "onset_of_direct_absorption_at_10_per_μm_eV": 4.47, "direct_absorption_at_589_nm_per_μm": 0, "efficiency_of_an_ideal_solar_cell_0.5_μm_thick_by_direct_absorption_percent": 0.0}, "structure": {"cell": {"a": 21.228, "c": 8.532}, "sites": [["Ga", "18b", 0.0171, 0.1998, 0], ["Ga", "18b", 0.0088, 0.2162, 0.4617], ["Br", "18b", 0.0452, 0.4926, 0.815], ["Br", "18b", 0.0493, 0.119, 0.8895], ["Br", "18b", 0.0691, 0.3943, 0.4784], ["Br", "18b", 0.202, 0.4521, 0.8298]], "relaxed_in": "r²SCAN+rVV10", "starting_structure": "a calculated one from the Materials Project"}, "ground_state": {"method": "r²SCAN+rVV10", "program": "dft", "energy_above_hull_meV_per_atom": 24, "magnetic_order": "none"}, "notes_on_the_results": {"notes": ["Every transition is moved up by 0.59 eV, which makes the least direct gap 4.24 eV, as in HSE06. The band gap in HSE06 is 4.13 eV, and without phonons nothing is absorbed between the two.", "The transition across r²SCAN+rVV10's least direct gap, at the zone-boundary point k = (0.5, 0.5, 0), is weak: its Kane energy 2|p|²/m is 0.01 eV, as a mean over polarisations (0.02 across c and 0.00 along c). The first transition at that point whose mean Kane energy is 1 eV or more lies 0.27 eV higher.", "The polarisations' onsets lie close together: their spread, from where one reaches 1 per μm to where all do, is 0.01 eV.", "Up to 11 eV, the mean ε₂, smoothed by 0.1 eV, has peaks of 6.6 at 6.1 eV, 4.7 at 7.3 eV and 4.4 at 8.8 eV.", "The remaining notes are on the crystal's structure and ground state.", "The crystal's strongest bonds, judged by their lengths, formed chains before its relaxation, and now form a three-dimensional network.", "The crystal lies 24 meV per atom above another structure of this formula, one from Alexandria in space group C2/m."]}, "run_times": {"this_property": ["HSE06 single point with band energies (36 atoms, 5 k-points, bands at 4 k-points): 1.8 min on 32 vCPUs (Intel Xeon).", "r²SCAN+rVV10 single point with independent-particle optics (36 atoms, 16 k-points, 354 bands, k·p interpolation between the k-points): 2.0 min on 16 vCPUs (Intel Xeon).", "r²SCAN+rVV10 single point with independent-particle optics (36 atoms, 16 k-points, 1 k-point for the optics, 92 empty bands): 1.8 min on 16 vCPUs (Intel Xeon).", "Together these used 2.0 vCPU-hours."]}}